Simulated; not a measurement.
{"reaction": "RuF6 → RuF5 + F", "what": "Loss of F from ruthenium hexafluoride as a radical, in the gas", "about": "Each species is calculated as one uncharged molecule in vacuum, in its lowest form found, whatever its form in a real solid, liquid or vapour. Molecules are chosen to fill series, and some have never been made.", "series": ["Loss of F from MF6 as a radical, in the gas", "Loss of F from RuFₙ as a radical, in the gas"], "method": {"program": "The DFT code, in Gaussian basis sets, with all electrons and scalar relativity (X2C).", "structures": "Shapes, conformers and spins were searched with the learned potential OrbMol-v2. The lowest few of each spin were then relaxed in PBE0-D3(BJ), which also gave the harmonic vibrations. That used x2c-TZVPPall on C and H, and the energies' basis on other atoms.", "energies": "Single points on those structures, each with a search for lower electronic states, in x2c-TZVPPall (quadruple zeta from K on) with added diffuse functions, and with no counterpoise correction. Open shells are unrestricted, and so is a singlet where that lowers it. Each species has the spin that is lowest in ωB97M-V, which is the main method. ωB97M(2) is a double hybrid. Its second-order term can fail badly for a partly filled d shell, above all in the first row.", "CCSD(T)": "On restricted Hartree–Fock orbitals, in x2c-TZVPPall, plus MP2's change on going to x2c-QZVPPall with added diffuse functions. Hf to Hg instead have cc-pwCVTZ-PP and cc-pwCVQZ-PP, with core potentials. The valence is correlated, with any shells just under it, and the rest is frozen. It isn't extrapolated to a complete basis.", "thermal_terms": "An ideal gas at 1 bar, of rigid rotors with PBE0-D3(BJ)'s unscaled harmonic vibrations. The entropy of modes under about 100 cm⁻¹ is damped by Grimme's formula. Only one conformer counts, so entropies and free energies of floppy molecules are rough. All the methods share these terms, and the spin–orbit shift.", "charges_and_bond_orders": "Intrinsic charges and spin populations come from the DFT code's own form of intrinsic atomic orbitals, and bond orders are Wiberg–Mayer indices in similar orbitals.", "spin_orbit_coupling": "Its shift is that of self-consistent two-component PBE0, in a triple-zeta basis with spin–orbit core potentials on heavy atoms. A light degenerate radical has its first-order lowering instead, and a free F, Cl or Br atom has its hydride's shift plus that lowering (an atom's from the DFT code's built-in PBE atom)."}, "check_against_measurements": "This reaction counts as unchecked, as the check had too few cases like it. On 30 measured transition metals' bond enthalpies (nearly all to F, Cl or methyl, and none of them to Zr or Hf), ωB97M-V is off by a mean of 18 kJ/mol (4.8%), and passes the marks that were set beforehand.", "check_of_the_search": "Of 139 random reactions that were searched again, with 2.5 times the effort and other random starts, 0 of 263 species and 2 of 32 saddles came out over 4 kJ/mol lower. The largest fall in a barrier was 41 kJ/mol (13%). The reaction enthalpies moved by a mean of 0.1 kJ/mol (0.04%). That leaves out 1 whose repeat hadn't ended.", "products_less_reactants": {"enthalpy_at_298_K_kJ_per_mol": {"ωB97M-V": 152.1, "PBE0-D3(BJ)": 168.0, "r²SCAN-D4": 237.0, "ωB97M(2)": 190.3, "CCSD(T)": 153.3}, "agreement": "The 5 values agree on its sign. They span 85 kJ/mol, or 56% of ωB97M-V's.", "its_parts_kJ_per_mol": {"ωB97M-V electronic energy": 153.5, "spin–orbit shift": 0.5, "PBE0-D3(BJ) zero-point energy": -4.7, "heating to 298 K": 2.8}, "PBE0-D3(BJ)_entropy_at_298_K_J_per_mol_K": 147, "ωB97M-V_Gibbs_energy_at_1_bar_kJ_per_mol": {"298 K": 108, "500 K": 78, "700 K": 49}, "D3(BJ)_dispersion's_part_of_PBE0's_value_kJ_per_mol": 1.6}, "the_broken_bond_in_PBE0-D3(BJ)": {"ligand": "F", "distances_Å": {"Ru–F": 1.808}, "bond_order": 0.74, "relaxed_force_constant_N_per_m": 181, "ligand's_intrinsic_charge_e": -0.38, "ligand's_Bader_charge_e": -0.46, "electronic_energy_to_part_the_unrelaxed_fragments_kJ_per_mol": 203, "their_relaxation_afterwards_kJ_per_mol": {"the rest": -33, "the ligand": 0}}, "ceilings_on_the_rate": {"method": "A rough ceiling, as no path was searched: the equilibrium constant, times the rate at which the two products would rejoin if every collision of hard spheres 5 Å across did so, and at most kT/h. A barrier to rejoining, a change of spin or the need to line up makes the real rate lower, perhaps by powers of ten. It's the forward rate alone, in the high-pressure limit, so a small molecule at a reactor's pressure can be far slower, and a surface far faster. The rates aren't checked against measurements, and an error of 10 kJ/mol changes one 8-fold at 300 °C. The methods share their entropies, whose error can be tenfold too, and isn't in the spread.", "200 °C": {"log10_of_the_rate_per_s": {"ωB97M-V": 0.9, "PBE0-D3(BJ)": -0.9, "r²SCAN-D4": -8.5, "ωB97M(2)": -3.3, "CCSD(T)": 0.7}, "spread_across_methods_in_powers_of_ten": 9.4, "in_ωB97M-V": {"set_by": "the products' parting", "ΔH_kJ_per_mol": 152, "log10_of_the_prefactor_of_exp(−ΔH/RT)_per_s": 17.6}}, "300 °C": {"log10_of_the_rate_per_s": {"ωB97M-V": 3.7, "PBE0-D3(BJ)": 2.3, "r²SCAN-D4": -4.0, "ωB97M(2)": 0.3, "CCSD(T)": 3.6}, "spread_across_methods_in_powers_of_ten": 7.7, "in_ωB97M-V": {"set_by": "the products' parting", "ΔH_kJ_per_mol": 151, "log10_of_the_prefactor_of_exp(−ΔH/RT)_per_s": 17.5}}, "400 °C": {"log10_of_the_rate_per_s": {"ωB97M-V": 5.8, "PBE0-D3(BJ)": 4.5, "r²SCAN-D4": -0.8, "ωB97M(2)": 2.8, "CCSD(T)": 5.7}, "spread_across_methods_in_powers_of_ten": 6.6, "in_ωB97M-V": {"set_by": "the products' parting", "ΔH_kJ_per_mol": 151, "log10_of_the_prefactor_of_exp(−ΔH/RT)_per_s": 17.4}}}, "species": [{"species": "RuF6", "name": "ruthenium hexafluoride", "formula": "F6Ru", "spin": "triplet", "⟨S²⟩_in_ωB97M-V": 2.007, "spins_tried": ["singlet", "triplet"], "electronic_energies_of_other_low_spins_over_this_one_kJ_per_mol": {"broken-symmetry singlet (a mixture of spins, with ⟨S²⟩ = 1.00 in ωB97M-V)": {"ωB97M-V": 28.8, "PBE0-D3(BJ)": 29.0, "r²SCAN-D4": 30.2, "ωB97M(2)": 28.3}}, "starts_relaxed": {"by the learned potential": 34, "by DFT, until clearly higher": 11}, "in_PBE0-D3(BJ)": {"bonds_to_the_centre": [{"ligand": "F", "count": 6, "distances_Å": {"Ru–F": 1.808}, "bond_order": 0.74, "relaxed_force_constant_N_per_m": 181, "ligand's_intrinsic_charge_e": -0.38}], "angles_degrees": {"F–Ru–F": [89, 91, 180]}, "centre's_charge_e": {"intrinsic": 2.28, "Bader": 2.79}, "centre's_intrinsic_spin_population": 1.39, "dipole_moment_D": 0.0, "highest_filled_level_eV": -11.18, "orbital_gap_eV": 2.7, "zero_point_energy_kJ_per_mol": 35.0, "entropy_at_298_K_J_per_mol_K": 367, "strongest_harmonic_infrared_bands_[cm⁻¹,km/mol]": [[148, 6], [283, 19], [304, 29], [752, 730]], "atoms_Å": "Ru 0.000 0.000 0.000; F -1.218 -1.281 -0.383; F 1.194 -0.859 -1.053; F 1.218 1.280 0.383; F -1.194 0.859 1.053; F 0.563 -0.995 1.401; F -0.563 0.995 -1.401"}}, {"species": "RuF5", "name": "ruthenium pentafluoride", "formula": "F5Ru", "spin": "quartet", "⟨S²⟩_in_ωB97M-V": 3.762, "spins_tried": ["doublet", "quartet"], "electronic_energies_of_other_low_spins_over_this_one_kJ_per_mol": {"broken-symmetry doublet (a mixture of spins, with ⟨S²⟩ = 1.76 in ωB97M-V)": {"ωB97M-V": 58.3, "PBE0-D3(BJ)": 58.3, "r²SCAN-D4": 60.0, "ωB97M(2)": 58.5}}, "starts_relaxed": {"by the learned potential": 34, "by DFT, until clearly higher": 11}, "in_PBE0-D3(BJ)": {"bonds_to_the_centre": [{"ligand": "F", "count": 4, "distances_Å": {"Ru–F": 1.827}, "bond_order": 0.72, "relaxed_force_constant_N_per_m": 465, "ligand's_intrinsic_charge_e": -0.45}, {"ligand": "F", "count": 1, "distances_Å": {"Ru–F": 1.783}, "bond_order": 0.88, "relaxed_force_constant_N_per_m": 526, "ligand's_intrinsic_charge_e": -0.34}], "angles_degrees": {"F–Ru–F": [89, 98, 164]}, "centre's_charge_e": {"intrinsic": 2.14, "Bader": 2.51}, "centre's_intrinsic_spin_population": 2.15, "dipole_moment_D": 0.65, "highest_filled_level_eV": -10.56, "orbital_gap_eV": 4.54, "zero_point_energy_kJ_per_mol": 30.4, "entropy_at_298_K_J_per_mol_K": 356, "strongest_harmonic_infrared_bands_[cm⁻¹,km/mol]": [[239, 20], [268, 19], [701, 17], [731, 507], [754, 61]], "atoms_Å": "Ru 0.000 0.000 0.000; F 1.701 0.484 -0.459; F -0.789 0.397 -1.549; F -1.483 -0.595 0.887; F -0.210 1.625 0.808; F 0.428 -1.735 -0.378"}}, {"species": "F", "name": "fluorine atom", "formula": "F", "smiles": "[F]", "spin": "doublet", "⟨S²⟩_in_ωB97M-V": 0.752}], "run_times": ["search over shapes, conformers and spins, with the learned potential OrbMol-v2, 2 runs (6 to 7 atoms): 36 to 38 s each on 4 vCPUs (AMD EPYC).", "PBE0-D3(BJ) relaxations and vibrations, in the DFT code, 3 runs (1 to 7 atoms): 4 to 7,822 s each on 4 vCPUs (AMD EPYC).", "single points in four functionals, with PBE0's charges and bond orders, in the DFT code, 5 runs (1 to 7 atoms): 3 to 385 s each on 4 vCPUs (AMD EPYC).", "PBE0 single points without and with spin–orbit coupling, in the DFT code, 3 runs (2 to 7 atoms): 3 to 108 s each on 4 vCPUs (AMD EPYC).", "CCSD(T) in a triple-zeta basis, and MP2 in a quadruple-zeta one, in the DFT code (7 atoms): 1,443 s on 16 vCPUs (AMD EPYC).", "CCSD(T) in a triple-zeta basis, and MP2 in a quadruple-zeta one, in the DFT code (6 atoms): 399 s on 8 vCPUs (AMD EPYC).", "CCSD(T) in a triple-zeta basis, and MP2 in a quadruple-zeta one, in the DFT code (1 atoms): 4 s on 4 vCPUs (AMD EPYC).", "PBE0-D3(BJ) single points of the two unrelaxed fragments, in the DFT code (6 atoms): 8 s on 4 vCPUs (AMD EPYC)."]}